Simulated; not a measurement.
{"fragment": "Ir(CH2CCH2)(CO)3", "formula": "IrC6H4O3", "face": "IrSi(011)", "about": "Part of a network of reactions for the thermal atomic layer deposition of IrSi on itself. The slab was cut from the crystal at rev-vdW-DF2's lattice (a = 5.556, b = 3.295, c = 6.265 Å), and is 7.4 Å thick, with its lowest 50% of atoms held and Si outermost. In rev-vdW-DF2 it had the lowest surface energy, by only 1 to 3%, of 38 endings of 9 low-index faces that aren't polar, each in its smallest cell, at chemical potentials midway between those of the film's equilibria with its two neighbouring solids. In rev-vdW-DF2's tests of this slab with Cl, CO and an adatom, a finer k-mesh than the energies' moved an energy of adsorption by up to 0.03 eV (1.6%), and more held layers by 0.07 eV (4.1%), where the percentages are of those energies' mean size.", "method": "Plane-wave PAW DFT. rev-vdW-DF2 made the structures and vibrations, from starts that learned potentials proposed, and r²SCAN+rVV10, optB88-vdW and RPBE are single points on those structures. optB88-vdW is close kin to rev-vdW-DF2, so their agreement shows little, and RPBE has no dispersion, so it binds large fragments too weakly. A star marks what is adsorbed. Each fragment is alone in its cell on a clean face, where a film that grows is crowded and rough. Energies are electronic, with no zero-point energy unless they say so. The slab is Ir48Si48, with its lowest 48 atoms held, in a cell of 1.57 nm² by 25 Å, with a dipole correction. Its k-mesh is 2×2 shifted for structures and 2×2 shifted for energies, which are extrapolated from a Gaussian smearing of 0.2 eV. Each energy had a search for lower electronic states. rev-vdW-DF2's also tested for a magnet, and the other methods have spin only where it found one. Free molecules and solids were relaxed in rev-vdW-DF2 too, in cells and meshes of their own, and each method has one cutoff for them and the slab. Atoms count as bonded within 1.22 times the sum of their covalent radii plus 0.1 Å, and hollows of different stacking aren't told apart. Wavenumbers are with the slab held still, so by the reduced mass the stretch of a bond to one of its atoms is too low, by up to about half where that atom is much the lighter.", "search": "The learned potential PET-MAD relaxed 112 starts, which were made by docking it at random sites. It then tried 96 changes to the lowest. Another learned potential relaxed 144 more starts. DFT relaxed 2 of the proposed structures.", "known_errors": ["Against 9 binding energies of H, O and small molecules on Ru, Rh and Ir, derived from measurements, the mean absolute error was 0.33 eV (29% of the mean size) in rev-vdW-DF2, 0.49 (43%) in r²SCAN+rVV10, 0.33 (29%) in optB88-vdW and 0.29 (25%) in RPBE. In rev-vdW-DF2, all of them were too strong. RPBE's error is mostly that of NH₃ and two alkanes, which it binds too weakly or not at all. In rev-vdW-DF2, 7 differences between them of over 0.2 eV (0.61 on average) were 25% off, and 100% had the right sign. So rev-vdW-DF2 missed our pass mark (0.2 eV and 25%, with differences under 50% off and 85% right in sign). Trends between faces are barely tested. No measured case had a halogen, a precursor or a large ligand, or was on Mo or a compound.", "In all 26 whole reactions that were checked against tabulated enthalpies (of metal halides, carbonyls and RuO₄), all four methods put the way from the gaseous precursor to the film too far uphill, by a mean 1.6 to 1.9 eV a molecule (47% to 57% of the mean size). Their spread doesn't show this error, and how it's shared among the steps is unknown.", "A random 75 early fragments were searched again, about three times as hard and from another seed. In rev-vdW-DF2 that found a state over 0.1 eV lower (3% of a mean formation energy) in 6 of them, by at most 0.8 eV. The larger ones among them had had about 50 to 65 starts on PET-MAD, where later ones have 112."], "first_starts_that_became_something_else_on_PET-MAD": {"Ir(CH2CCH2)(CO)2* + CO*": 23, "Ir(CO)3* + CH2CCH2*": 1}, "formation_energy_eV": {"reaction": "Ir(solid) + 6 CH4(g) + 3 H2O(g) → Ir(CH2CCH2)(CO)3* + 13 H2(g)", "rev-vdW-DF2": 6.78, "r²SCAN+rVV10": 7.43, "optB88-vdW": 6.72, "RPBE": 9.04, "range": "2.32 eV, 31% of their mean size (0.71 eV without RPBE)", "signs": "agree"}, "in_rev-vdW-DF2": {"bonded": "Ir to 3 Ir and 2 Si; C to 1 Si (×2); C to 1 Ir (×3)", "bonds_to_the_slab_Å": {"Ir1–Si(s)": [2.51, 2.88], "Ir1–Ir(s)": [2.78, 2.85, 2.99], "C2–Si(s)": [1.94], "C5–Ir(s)": [2.18], "C6–Si(s)": [1.91], "C11–Ir(s)": [1.98], "C13–Ir(s)": [2.01]}, "own_bonds_Å": {"Ir1–C5": 2.25, "C2–C5": 1.5, "C5–C6": 1.53, "Ir1–C9": 1.87, "C9–O10": 1.15, "Ir1–C11": 2.17, "C11–O12": 1.19, "Ir1–C13": 2.12, "C13–O14": 1.18}, "bader_charge_e": -1.67, "bader_charges_e": {"Ir1": 0.28, "C2": -0.59, "C5": -0.21, "C6": -0.61, "C9": 1.0, "O10": -1.08, "C11": 0.78, "O12": -1.11, "C13": 0.82, "O14": -1.11}, "work_function_eV": {"clean": 4.95, "with_it": 5.08}, "d_band_centre_of_the_bonded_atoms_when_clean_eV": -2.1, "largest_move_of_a_slab_atom_Å": 0.36, "poses_and_their_eV_above_it_on_the_structures_mesh": [["Ir to 3 Ir and 2 Si; C to 1 Si (×2); C to 1 Ir (×3)", 0.0], ["Ir to 2 Ir and 1 Si; C to 1 Si; C to 1 Ir; C to 1 Ir and 1 Si (×2); O to 1 Si (×2)", 0.71]], "structure_Å": "Ir1 0.00 0.00 1.24; C2 -0.25 3.33 1.85; H3 -0.65 3.80 2.75; H4 0.84 3.29 1.91; C5 -0.93 2.03 1.48; C6 -2.37 1.98 1.97; H7 -2.67 2.90 2.49; H8 -2.59 1.12 2.62; C9 0.30 -0.62 2.98; O10 0.47 -0.98 4.06; C11 -1.95 -0.92 1.43; O12 -2.48 -1.40 2.38; C13 1.78 1.14 1.36; O14 2.39 1.56 2.28; Si(s) -0.08 -0.30 -1.62; Ir(s) 1.91 0.97 -0.64; Ir(s) -2.37 -0.60 -0.48; Ir(s) -0.83 1.82 -0.69; Si(s) 1.73 -1.45 0.14; Si(s) -0.58 4.21 0.15; Si(s) -3.12 1.78 0.22"}, "run_times": ["a search for a fragment's poses with the learned potential PET-MAD (110 atoms): 1,085 s on 16 vCPUs (AMD EPYC).", "relaxations with a learned potential, and not DFT (110 atoms): 31 s on one shared H100.", "rev-vdW-DF2 relaxation of a slab, 3 runs (96 to 110 atoms): 55 to 252 s each on 16 vCPUs (AMD EPYC).", "rev-vdW-DF2 single point on a slab, with a search for lower electronic states, 3 runs (96 to 110 atoms): 29 to 999 s each on 16 vCPUs (AMD EPYC, Intel Xeon).", "r²SCAN+rVV10 single point on a slab, with a search for lower electronic states, 2 runs (96 to 110 atoms): 116 to 157 s each on 16 vCPUs (AMD EPYC).", "optB88-vdW single point on a slab, with a search for lower electronic states, 2 runs (96 to 110 atoms): 31 to 178 s each on 16 vCPUs (AMD EPYC, Intel Xeon).", "RPBE single point on a slab, with a search for lower electronic states, 2 runs (96 to 110 atoms): 21 to 34 s each on 16 vCPUs (AMD EPYC).", "rev-vdW-DF2 force constants of an adsorbate by finite differences in the DFT code, 3 runs (110 atoms): 583 to 766 s each on 16 vCPUs (AMD EPYC)."]}